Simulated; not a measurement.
{"formula": "K3TcO2(CN)4", "space_group": "P-1", "property": "band gap", "method": {"name": "HSE06, without phonons or spin–orbit coupling, but for the values that name the coupling", "program": "dft", "known_error": "In our tests on 25 oxides of early transition metals to which it gave 2 to 4 eV, HSE06 missed the measured gap, mostly an edge of absorption, by 0.4 eV on average, and was usually too wide."}, "notes": ["Coordinates of k are in the reciprocal axes of the conventional cell."], "structure": {"cell": {"a": 6.285, "b": 6.979, "c": 7.447, "alpha": 108.07, "beta": 109.95, "gamma": 104.39}, "sites": [["K", "1a", 0, 0, 0], ["K", "2i", 0.457, 0.6652, 0.3016], ["Tc", "1g", 0, 0.5, 0.5], ["C", "2i", 0.1003, 0.4012, 0.7493], ["C", "2i", 0.3267, 0.7939, 0.672], ["O", "2i", 0.1612, 0.366, 0.391], ["N", "2i", 0.1537, 0.3405, 0.8808], ["N", "2i", 0.4912, 0.0527, 0.2542]], "relaxed_in": "r²SCAN", "starting_structure": "a measured one from the Crystallography Open Database"}, "values": {"band_gap_eV": 3.9, "gap_type": "direct", "valence_top_at": "zone-boundary point k = (0.5, 0, 0)", "conduction_bottom_at": "zone-boundary point k = (0.5, 0, 0)", "least_direct_gap_eV": 3.9, "band_gap_with_spin_orbit_eV": 3.88}, "ground_state": {"method": "r²SCAN", "program": "dft", "energy_above_hull_meV_per_atom": 194, "band_gap_eV": 2.59, "magnetic_order": "none"}, "notes_on_the_results": {"notes": ["The gap with spin–orbit coupling is HSE06's, less the 0.02 eV that the coupling takes from the gap in r²SCAN on this structure."]}, "run_times": {"this_property": ["HSE06 single point with band energies (14 atoms, 36 k-points, bands at 8 k-points): 27 s on 16 vCPUs (AMD EPYC).", "r²SCAN+SOC single point with band energies (14 atoms, 36 k-points, with a search for the band edges over many further k-points): 13 s on 16 vCPUs (AMD EPYC).", "Together these used 11 vCPU-minutes.", "Of these, the runs added for a study of the band edges with spin–orbit coupling (methods run: r²SCAN+SOC) used 3.5 vCPU-minutes.", "A calculation may also rest on runs that weren't added for it."]}}